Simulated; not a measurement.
{"film": "amorphous In–Ga–Zn oxide (In:Ga:Zn = 1:3:6)", "defect": "one added H", "method": "Plane-wave PAW DFT in VASP 6.6.1, with the potentials In_d, Ga_d_GW, Zn, O and H, at 450 eV, in a periodic amorphous cell of about 72 metal atoms, made self-consistent at the one k-point (¼, ¼, ¼). Each run begins with a rough one in PBEsol, which in a charged cell gives a BRMIX warning, as it starts from neutral atoms. Every run is a single point at a structure that r²SCAN relaxed in our DFT code, in a cell that a learned potential had quenched. A defect's structure is a minimum from a search about one site. It needn't be the lowest there, nor its charge the stable one. The cell has one defect for about 100 O, and a uniform background cancels any charge. Its O are matched to the perfect film's by the least movement, which also names any vacant site, and a distance from the defect is from the nearest of that site and its H. r²SCAN and LAK are meta-GGAs, and HSE06 is a screened hybrid. A shift is a core electron's binding energy, as XPS sees it, less its element's mean in the perfect cell. An initial-state shift has no hole, and is that of the depth of r²SCAN's 1s level, for the metals too. A shift with the hole comes from the cost in total energy of taking an electron from one atom's O 1s, In 3d, Ga 2p or Zn 2p shell and out of the cell, while the valence electrons relax, without spin, and the atoms and the other core electrons are held. That cost less the 1s level's depth is set against its mean over eight O, or two atoms of that metal, drawn at random from the perfect cell, and the difference is added to the initial-state shift. A defect's cell is aligned with the perfect one on the levels of the half of the atoms that lie furthest from the defect. The atoms described are any hydroxyl's O, the nearest metal to any H on metal and, where electrons are trapped, the nearby metal or pair of metals whose spheres gain most s electrons in r²SCAN. Beside an H, those must also match the metals that hold the electrons in our DFT code. If that leaves no O or no metal, the most changed one is added, which is that within 4 Å whose 1s level the defect moves most, up or down. In, Ga and Zn count as bonded to O within 2.65, 2.35 and 2.5 Å, and to H within 2.45, 2.2 and 2.25, and H to O within 1.3.", "film's_making": "The film is modelled by 8 cubic, periodic and stoichiometric cells of 154 atoms, with no surface and no hydrogen of their own. A learned potential cooled each from a melt, at 10 K/ps from 1,900 to 700 K, at no pressure. r²SCAN relaxed the cells to zero pressure, though a cube keeps a shear stress of about 1 GPa, and aged them: it put a vacancy (neutral, and +2) or a proton at each O, or a hydride beside each metal atom, relaxed, undid that and relaxed again, and kept any form that was over 0.04 eV lower with no O–O or metal–metal bond. A wider search can still find lower ones. A sputtered or ALD film isn't made so, and its structure may differ.", "known_errors": "An initial-state shift can have the wrong sign beside a defect: in our first 450 or so defects, r²SCAN's hole added 0.4 to 1.0 eV at a hydroxyl, and took 0.3 to 1.0 eV from a metal with trapped electrons, 0.2 ± 0.1 from a hydride's metal and 0.1 ± 0.2 from an O beside a vacancy. Beside a charged defect that was alone, with no free carriers, the shifts would be roughly 0.2 eV higher for each positive charge and lower for each negative one, which can be 100% of them, and that isn't added. The few drawn atoms leave the zero of the shifts with a hole unsure by about 0.04 eV, or 8% of a shift of 0.5 eV. In five defects' cells, a cutoff of 600 eV or four k-points moved r²SCAN's shifts by at most 0.01 eV, or 2% of their mean size. Between gases, such shifts were within about 5% of those of PySCF with all electrons, though each metal had only two or three gases. No larger cell was tried, and no second code has repeated a film.", "lab_check": "Against hydroxyls' measured O 1s shifts in eight crystalline hydroxides and oxyhydroxides, r²SCAN's were 14% (0.16 eV) off on average, mostly too small, which passes our bar of 25%. LAK's and HSE06's were 12% off. In amorphous InGaZnO₄, ZnGa₂O₄ and ZnAl₂O₄, seven separations of O 1s from a metal's line, less the same in that metal's own oxide, were 92% (0.23 eV) off in r²SCAN, which misses that bar, though the sources themselves scatter by 0.1 to 0.3 eV. The shifts of metal–metal bonds in GaSe and InSe had the right sign and were 33% too small, but are too few for a test. No shift at a vacancy or a hydride was checked.", "series": "XPS shifts: added H atoms in amorphous In–Ga–Zn oxide (In:Ga:Zn = 1:3:6)", "cell": {"name": "cell 5, site 106", "atoms_with_no_defect": "In7 Ga21 Zn42 O84", "side_Å": 12.36, "film's_density_g/cm³": 5.44}, "charge": "+1", "hydrogen_is": "a hydroxyl", "atoms_within_4_Å_of_the_defect_or_described_below,_by_their_numbers_in_this_cell,_xyz_in_Å": "H 154: 0.00 0.00 0.00; O 79: 0.94 0.29 -0.04; O 115: -1.52 -1.06 -0.06; Zn 51: -1.59 -0.34 1.78; Zn 35: 0.94 1.81 -1.30; Zn 67: 1.71 -1.51 -0.92; O 133: -1.71 1.57 1.18; O 119: 0.17 -1.48 -2.32; O 130: 0.04 -0.92 2.60; In 2: 1.87 0.00 2.08; Ga 24: -0.91 -2.44 -1.10; Zn 69: -0.99 0.10 -2.76; Zn 38: -2.14 2.11 -0.73; O 136: -0.80 2.05 -2.19; Zn 46: -0.18 2.69 1.63; O 111: 2.39 -1.85 1.00; Zn 29: 0.67 -2.63 1.74; O 106: 0.36 -3.26 -0.08; O 113: 0.59 3.36 -0.11; Ga 14: -3.33 -0.62 -0.47; O 122: 1.34 1.99 2.71; O 94: -2.77 -0.56 -2.35; O 149: 3.25 -0.58 -1.66; Zn 41: 3.64 1.13 -0.79; O 139: -3.59 -0.55 1.47; O 99: 3.57 1.25 1.23", "about_this_form": ["The film doesn't go back once this defect is undone, so its changes include a lasting rearrangement."], "atoms": [{"line": "O 1s of atom 79", "is": "a hydroxyl's O", "neighbours_(and_how_many_O_each_metal_has)": "Zn at 1.98 Å (4 O), Zn at 2.15 Å (5 O), In at 2.33 Å (6 O); H at 0.983 Å", "from_the_defect_Å": 0.98, "in_the_perfect_film": "Zn at 1.92 Å (4 O), Zn at 2.03 Å (5 O), Zn at 2.08 Å (4 O), In at 2.24 Å (6 O)", "moved_from_there_Å": 0.18, "initial-state_shift_in_r²SCAN_eV": 0.78, "of_which_the_change_from_the_perfect_film_eV": 1.04, "shift_with_the_hole_eV": {"r²SCAN": 1.33, "LAK": 1.48, "HSE06": 1.33}}, {"line": "Zn 2p of atom 51", "is": "the most changed metal within 4 Å", "neighbours": "O at 1.91, 1.98, 2.01 and 2.04 Å; nearest metal Ga at 2.87 Å", "from_the_defect_Å": 2.41, "in_the_perfect_film": "O at 1.92, 1.93, 1.94 and 2.08 Å; nearest metal Zn at 2.95 Å", "moved_from_there_Å": 0.96, "initial-state_shift_in_r²SCAN_eV": 0.19, "of_which_the_change_from_the_perfect_film_eV": 0.42, "shift_with_the_hole_eV": {"r²SCAN": 0.1, "LAK": 0.1, "HSE06": 0.08}}], "other_atoms_within_4_Å": {"columns": "the atom (and its neighbours), its distance from the defect in Å, its initial-state shift in r²SCAN, and the change in that from the perfect film, in eV", "rows": ["O 115 (Ga2Zn) 1.85 -0.30 -0.11", "Zn 35 (4 O) 2.42 0.32 0.19", "Zn 67 (5 O) 2.47 0.21 0.31", "O 133 (InZn3) 2.61 -0.27 -0.20", "O 119 (GaZn3) 2.75 0.28 -0.02", "O 130 (InZn3) 2.76 0.09 0.39", "In 2 (6 O) 2.80 0.18 0.26", "Ga 24 (4 O) 2.82 -0.21 0.00", "Zn 69 (4 O) 2.94 -0.04 -0.04", "Zn 38 (4 O) 3.09 0.27 0.14", "O 136 (InZn4) 3.10 0.41 0.01", "Zn 46 (4 O) 3.15 -0.41 -0.16", "O 111 (In2Zn2) 3.18 0.09 0.17", "Zn 29 (4 O) 3.22 0.45 0.22", "O 106 (GaZn3) 3.28 0.15 0.15", "O 113 (InZn3) 3.41 -0.24 0.00", "Ga 14 (5 O) 3.43 -0.17 0.17", "O 122 (InGa2Zn) 3.62 0.25 0.06", "O 94 (Ga2Zn) 3.68 -0.50 0.03", "O 149 (GaZn3) 3.70 0.06 0.17", "Zn 41 (4 O) 3.90 0.53 0.28", "O 139 (InGaZn2, was InGa2Zn) 3.92 -0.08 0.35", "O 99 (InGa2Zn) 3.97 0.86 0.42"]}, "initial-state_shifts_in_r²SCAN_of_the_cell's_83_O_other_than_a_hydroxyl's": {"mean_change_from_the_perfect_film_of_the_13_within_4_Å_eV": 0.11, "greatest_eV": {"here": 1.09, "at_the_same_sites_in_the_perfect_film": 1.12}, "number_over_+0.8_eV": {"here": 3, "at_the_same_sites_in_the_perfect_film": 2}}, "rough_addition_to_the_shifts_beside_the_defect_if_it_were_alone,_with_no_background_or_free_carriers,_as_a_point_charge_in_the_film's_calculated_static_permittivity_eV": 0.23, "mean_seconds_for_one_hole_on_16_vCPUs,_with_the_last_two_starting_from_r²SCAN's_orbitals": {"the start in PBEsol": 238, "r²SCAN": 300, "LAK": 364, "HSE06": 2896}, "run_times": ["r²SCAN ground state, with core levels and field gradients, in VASP, 2 runs (154 to 155 atoms): 492 to 549 s each on 16 vCPUs (AMD EPYC).", "single points with a core hole in r²SCAN, then LAK, then HSE06, in VASP, 2 runs (155 atoms): 3,715 to 3,885 s each on 16 vCPUs (AMD EPYC).", "LAK ground state, with core levels and field gradients, in VASP (155 atoms): 734 s on 16 vCPUs (AMD EPYC).", "HSE06 ground state, with core levels and field gradients, in VASP (155 atoms): 2,593 s on 16 vCPUs (AMD EPYC)."]}